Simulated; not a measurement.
{"material": "amorphous SiO₂/largely crystalline HfO₂ with an oxide layer of 50% Sr and 50% V", "family": "dipole layers between amorphous silica and largely crystalline hafnia", "design": {"dopant": "V", "codopant": "Sr", "share": 50}, "added_cations_1e14_per_cm2": {"Sr": 3.63, "V": 3.63}, "method": "Learned potentials made this structure. NEP89 quenched the two films, and PET-MAD relaxed them, and then, with every mass set to 25 u, melted the middle of the stack at 5000 K, held it at 3200 K for 4.5 ps, cooled it to 1400 K in 9 ps and then to 100 K, and relaxed it. r²SCAN at 500 eV (PAW, Γ point, dipole correction) then relaxed it for up to 12 steps, towards 0.12 eV/Å. Atoms tagged 0 stayed where the potentials put them, and those tagged 2 moved as one body. The undoped stacks' and crystalline oxides' values were calculated beforehand in the DFT code, with the same PAW files. A threshold shift is the vacuum step of a blank, which is the same stack with a layer of HfO₂, less this stack's.", "check_against_measurements": "This method missed its check: for six elements, differences between mean shifts were 0.32 V off, where 0.25 was allowed and predicting no change gives 0.44. That supports a large change's direction, and not its size. The other quantities are unchecked. Measured with Sr alone, in other stacks: the most negative of five caps of unknown dose (Kirsch et al., Applied Physics Letters, 2008), whose shifts were 0.25 to 0.6 V in size (Sivasubramani et al., VLSI Symposium 2007). No measured shift was compared for V.", "limits": "There is no silicon channel, gate metal or fixed charge, and the layer was put at the interface by hand. The potentials have no explicit long-range electrostatics. PET-MAD's energies favour large dipoles more than r²SCAN's do, so it probably exaggerates differences between layers. The slab's free faces can set its gap. The melt's height is fixed by an assumed volume for each oxide, which the added thickness mostly repeats.", "note": "This is one small glass. Its step scatters from glass to glass by 0.6 to 1.2 V, depending on the layer, so only the mean of many is a prediction. A state's shares are as the DFT code divides it among the atoms, and another division would give other shares.", "zero_of_the_shifts": "The blank only adds HfO₂ to HfO₂, which should shift nothing, yet its vacuum step lies 0.26 ± 0.05 V from that of the stack with no layer, for an unknown cause. So the zero of these shifts is unsure by about that much, and those from the blank were mostly more negative than the measured ones.", "threshold_shift_of_all_cells_V": {"mean": -0.648, "standard_error": 0.08, "cells": 126, "mean_from_the_stack_with_no_layer": -0.387}, "r2SCAN": {"vacuum_step_hafnia_less_silica_eV": 0.216, "slab_gap_eV": 1.717, "highest_filled_state_shares": {"O": 0.96, "Si": 0.0, "Hf": 0.04, "V": 0.0, "Sr": 0.0}, "lowest_empty_state_shares": {"O": 0.27, "Si": 0.0, "Hf": 0.02, "V": 0.7, "Sr": 0.0}, "threshold_shift_V": -1.214, "largest_force_left_eV_per_angstrom": 0.085, "dopants": {"Sr": {"effective_coordination_number": 6.11, "oxygen_bond_angstrom": 2.577, "share_of_its_oxygens_on_Si": 0.42, "share_of_its_oxygens_on_Hf": 0.53}, "V": {"effective_coordination_number": 3.86, "oxygen_bond_angstrom": 1.714, "share_of_its_oxygens_on_Si": 0.0, "share_of_its_oxygens_on_Hf": 0.73}}, "Si_O_Si_bridges": 45, "oxygens_on_one_Si": 6, "O_O_bonds": 0}, "structure_from_the_learned_potentials": {"cell_angstrom": [10.5, 10.5, 30.0], "elements": "O O Si Si Si Si O Si O O O Si O O O O O O O O Si Si Si Si O O O O O O O Si O O O O O O Si O Si O O O Si Si Si Si O O Si Si Si O O O Si O O O O O O Si Si Si O O O O O O Hf O O O Hf O Hf O O Hf Hf O Hf O O O O Hf O Hf Hf O O O O O O O O O O O O O O O O Hf O O Hf Hf O Hf O O O O Hf Hf Hf O Hf Hf Hf Hf O O O O O O Hf O O O O Hf Hf O O Hf O O V Sr O O O V O Sr O Sr O O V O O O O Sr V O", "tags": "0100001111100111010100100100001000100110110110111110111110110001001100001121112222212221222111221122212121111112122221121212122112112221121121211111111111111111111111", "positions_angstrom": [[1.488, 1.186, 7.137], [3.528, 1.447, 10.036], [5.208, 3.607, 6.481], [2.001, 6.512, 8.702], [0.108, 1.765, 7.831], [2.524, 10.424, 6.911], [0.225, 3.859, 11.308], [7.91, 1.015, 12.16], [4.457, 5.125, 10.182], [3.548, 3.172, 11.939], [6.887, 2.278, 12.242], [10.142, 4.735, 8.131], [2.964, 9.984, 8.43], [9.728, 9.122, 10.75], [4.784, 9.66, 10.405], [8.155, 0.298, 13.55], [0.076, 7.246, 5.337], [9.177, 7.875, 13.183], [6.92, 10.474, 6.35], [0.369, 6.037, 18.727], [5.449, 0.636, 6.683], [6.545, 5.991, 6.623], [4.19, 4.648, 11.718], [3.738, 6.014, 6.346], [5.057, 3.62, 8.097], [6.635, 3.835, 10.13], [7.717, 6.801, 5.867], [5.443, 2.107, 6.004], [2.614, 6.814, 5.513], [1.752, 9.341, 5.979], [2.263, 7.102, 10.196], [5.653, 4.68, 9.161], [9.348, 0.839, 7.322], [1.266, 7.563, 7.706], [7.713, 7.924, 10.867], [9.539, 5.99, 7.311], [3.376, 6.123, 7.931], [3.584, 0.417, 12.441], [9.477, 4.859, 10.927], [9.103, 8.836, 6.452], [4.537, 9.615, 12.002], [0.22, 1.807, 9.445], [10.342, 3.314, 7.351], [9.401, 1.671, 11.763], [6.862, 3.802, 11.734], [9.23, 7.217, 6.267], [3.077, 1.688, 11.564], [9.399, 8.15, 14.78], [3.68, 8.264, 12.242], [9.14, 4.502, 9.39], [0.172, 2.255, 10.982], [4.172, 0.146, 9.308], [2.524, 7.175, 11.816], [8.274, 4.563, 11.962], [9.925, 6.385, 11.141], [3.121, 5.696, 12.316], [9.216, 7.781, 11.592], [7.96, 9.428, 8.547], [1.452, 1.625, 11.762], [7.531, 0.166, 10.824], [6.523, 4.466, 6.055], [3.907, 4.44, 5.918], [3.986, 0.092, 6.164], [8.165, 9.347, 10.146], [1.427, 7.761, 6.089], [8.323, 10.082, 7.12], [5.641, 4.599, 12.452], [1.359, 7.468, 12.835], [5.176, 6.732, 6.156], [1.083, 5.178, 8.742], [6.45, 5.825, 8.273], [5.37, 0.556, 8.303], [7.457, 1.276, 20.404], [9.102, 2.548, 19.95], [7.495, 4.23, 22.84], [1.761, 8.903, 17.401], [5.89, 2.403, 16.866], [9.578, 5.389, 20.994], [7.496, 8.011, 24.219], [0.5, 6.764, 22.638], [3.996, 4.236, 22.85], [5.746, 5.346, 23.124], [3.994, 8.014, 24.225], [7.13, 7.678, 18.379], [5.746, 0.102, 23.132], [0.496, 4.235, 22.85], [9.245, 1.465, 24.612], [4.071, 2.288, 15.881], [2.244, 1.47, 24.619], [3.995, 2.766, 24.243], [5.746, 1.467, 24.61], [0.332, 6.963, 20.621], [9.515, 4.393, 19.248], [0.73, 0.406, 18.851], [2.246, 9.162, 24.656], [2.245, 3.914, 24.663], [6.577, 2.142, 18.686], [1.931, 8.218, 20.453], [9.242, 3.91, 24.661], [0.498, 9.489, 22.84], [3.988, 1.517, 22.656], [5.325, 5.691, 20.707], [2.244, 6.72, 24.603], [3.843, 0.71, 18.804], [7.494, 1.512, 22.654], [9.811, 3.998, 17.188], [7.687, 4.886, 18.997], [5.928, 2.772, 20.932], [2.17, 6.568, 15.883], [5.953, 4.201, 19.485], [4.142, 8.312, 19.164], [3.984, 6.765, 22.639], [2.647, 9.674, 19.14], [0.497, 8.012, 24.224], [5.748, 9.158, 24.651], [2.246, 0.108, 23.137], [7.496, 9.485, 22.833], [7.8, 10.245, 19.014], [9.255, 8.112, 20.222], [3.994, 9.489, 22.84], [0.337, 1.488, 20.523], [0.495, 2.765, 24.244], [4.286, 1.515, 20.567], [9.247, 6.715, 24.592], [0.143, 10.342, 17.032], [9.246, 5.346, 23.123], [2.245, 5.352, 23.128], [3.697, 6.87, 20.489], [5.745, 0.21, 20.997], [5.749, 3.912, 24.662], [5.273, 4.266, 17.621], [2.313, 0.542, 20.936], [5.744, 6.718, 24.59], [0.497, 1.517, 22.657], [7.495, 2.763, 24.24], [2.13, 5.58, 20.969], [9.287, 0.362, 21.078], [9.244, 9.155, 24.649], [3.684, 3.402, 19.804], [0.755, 7.111, 17.054], [9.247, 0.102, 23.133], [6.265, 0.684, 15.982], [7.494, 6.758, 22.636], [6.467, 9.668, 14.822], [9.485, 1.342, 16.312], [4.993, 8.536, 15.449], [2.436, 2.444, 16.109], [5.049, 6.898, 17.206], [1.857, 3.13, 14.73], [9.692, 3.393, 14.505], [9.984, 6.794, 15.484], [8.347, 8.652, 18.84], [5.81, 9.679, 12.908], [2.724, 8.703, 14.781], [7.385, 3.327, 15.931], [0.931, 5.326, 14.041], [2.198, 3.543, 17.511], [3.147, 5.804, 18.737], [9.064, 3.045, 16.002], [1.704, 0.828, 16.048], [7.982, 8.541, 15.39], [9.684, 8.632, 17.604], [0.984, 3.419, 19.828], [0.033, 1.071, 13.962], [2.416, 4.264, 19.131], [0.051, 9.31, 15.093]]}, "structure_after_r2SCAN": {"cell_angstrom": [10.5, 10.5, 30.0], "elements": "O O Si Si Si Si O Si O O O Si O O O O O O O O Si Si Si Si O O O O O O O Si O O O O O O Si O Si O O O Si Si Si Si O O Si Si Si O O O Si O O O O O O Si Si Si O O O O O O Hf O O O Hf O Hf O O Hf Hf O Hf O O O O Hf O Hf Hf O O O O O O O O O O O O O O O O Hf O O Hf Hf O Hf O O O O Hf Hf Hf O Hf Hf Hf Hf O O O O O O Hf O O O O Hf Hf O O Hf O O V Sr O O O V O Sr O Sr O O V O O O O Sr V O", "tags": "0100001111100111010100100100001000100110110110111110111110110001001100001121112222212221222111221122212121111112122221121212122112112221121121211111111111111111111111", "positions_angstrom": [[1.488, 1.186, 7.137], [3.542, 1.449, 10.034], [5.208, 3.607, 6.481], [2.001, 6.512, 8.702], [0.108, 1.765, 7.831], [2.524, 10.424, 6.911], [0.25, 3.866, 11.276], [7.939, 1.007, 12.152], [4.46, 5.108, 10.182], [3.609, 3.143, 11.952], [6.922, 2.277, 12.244], [10.142, 4.735, 8.131], [2.964, 9.984, 8.43], [9.73, 9.119, 10.737], [4.767, 9.642, 10.394], [8.198, 0.238, 13.506], [0.076, 7.246, 5.337], [9.185, 7.791, 13.139], [6.92, 10.474, 6.35], [0.368, 5.864, 18.71], [5.449, 0.636, 6.683], [6.545, 5.991, 6.623], [4.225, 4.626, 11.722], [3.738, 6.014, 6.346], [5.057, 3.62, 8.097], [6.64, 3.834, 10.127], [7.717, 6.801, 5.867], [5.443, 2.107, 6.004], [2.614, 6.814, 5.513], [1.752, 9.341, 5.979], [2.272, 7.082, 10.197], [5.653, 4.68, 9.161], [9.348, 0.839, 7.322], [1.266, 7.563, 7.706], [7.706, 7.93, 10.845], [9.539, 5.99, 7.311], [3.376, 6.123, 7.931], [3.572, 0.388, 12.428], [9.495, 4.857, 10.906], [9.103, 8.836, 6.452], [4.527, 9.588, 11.996], [0.229, 1.801, 9.439], [10.342, 3.314, 7.351], [9.423, 1.672, 11.748], [6.892, 3.798, 11.731], [9.23, 7.217, 6.267], [3.096, 1.676, 11.566], [9.417, 8.04, 14.742], [3.68, 8.234, 12.23], [9.136, 4.482, 9.376], [0.189, 2.26, 10.975], [4.172, 0.146, 9.308], [2.535, 7.134, 11.821], [8.301, 4.564, 11.947], [9.927, 6.392, 11.04], [3.153, 5.664, 12.317], [9.217, 7.763, 11.556], [7.96, 9.428, 8.547], [1.473, 1.638, 11.748], [7.544, 0.188, 10.796], [6.523, 4.466, 6.055], [3.907, 4.44, 5.918], [3.986, 0.092, 6.164], [8.167, 9.355, 10.145], [1.427, 7.761, 6.089], [8.323, 10.082, 7.12], [5.678, 4.608, 12.45], [1.364, 7.388, 12.838], [5.176, 6.732, 6.156], [1.083, 5.178, 8.742], [6.45, 5.825, 8.273], [5.37, 0.556, 8.303], [7.439, 1.07, 20.375], [9.085, 2.352, 19.92], [7.458, 4.007, 22.816], [1.749, 8.743, 17.374], [5.976, 2.286, 16.81], [9.561, 5.183, 20.963], [7.459, 7.788, 24.195], [0.464, 6.541, 22.614], [3.959, 4.013, 22.826], [5.709, 5.124, 23.099], [3.957, 7.791, 24.201], [7.146, 7.483, 18.291], [5.709, -0.12, 23.108], [0.459, 4.012, 22.825], [9.208, 1.242, 24.588], [4.137, 2.089, 15.855], [2.208, 1.247, 24.595], [3.958, 2.543, 24.219], [5.709, 1.244, 24.585], [0.311, 6.763, 20.605], [9.501, 4.2, 19.232], [0.71, 0.232, 18.826], [2.209, 8.939, 24.632], [2.209, 3.692, 24.638], [6.631, 1.983, 18.62], [1.913, 8.01, 20.457], [9.205, 3.687, 24.637], [0.462, 9.266, 22.815], [3.951, 1.294, 22.632], [5.295, 5.482, 20.652], [2.207, 6.497, 24.579], [3.821, 0.493, 18.805], [7.457, 1.289, 22.63], [9.856, 3.93, 17.139], [7.688, 4.717, 18.96], [5.915, 2.56, 20.872], [2.192, 6.436, 15.895], [5.962, 4.008, 19.442], [4.101, 8.098, 19.133], [3.947, 6.542, 22.615], [2.62, 9.472, 19.149], [0.461, 7.789, 24.2], [5.711, 8.935, 24.627], [2.209, -0.115, 23.113], [7.459, 9.262, 22.809], [7.776, 10.048, 18.957], [9.246, 7.916, 20.152], [3.957, 9.266, 22.816], [0.305, 1.291, 20.511], [0.459, 2.542, 24.22], [4.256, 1.317, 20.559], [9.21, 6.492, 24.567], [0.162, 10.216, 17.003], [9.209, 5.123, 23.099], [2.208, 5.129, 23.104], [3.67, 6.656, 20.465], [5.717, 0.012, 20.96], [5.712, 3.689, 24.638], [5.288, 4.102, 17.571], [2.278, 0.32, 20.916], [5.707, 6.495, 24.566], [0.46, 1.294, 22.633], [7.459, 2.54, 24.216], [2.109, 5.349, 20.923], [9.256, 0.161, 21.042], [9.208, 8.932, 24.625], [3.682, 3.206, 19.747], [0.746, 6.952, 17.05], [9.21, -0.121, 23.108], [6.371, 0.561, 15.939], [7.457, 6.536, 22.612], [6.484, 9.547, 14.785], [9.56, 1.269, 16.274], [4.997, 8.449, 15.406], [2.504, 2.257, 16.071], [5.032, 6.737, 17.163], [1.944, 2.961, 14.686], [9.783, 3.308, 14.454], [10.033, 6.688, 15.424], [8.348, 8.469, 18.775], [5.82, 9.659, 12.869], [2.71, 8.618, 14.838], [7.456, 3.228, 15.856], [1.035, 5.199, 14.074], [2.218, 3.309, 17.476], [3.116, 5.605, 18.693], [9.138, 2.965, 15.952], [1.755, 0.641, 15.991], [7.982, 8.393, 15.33], [9.685, 8.494, 17.531], [0.973, 3.203, 19.779], [0.089, 0.971, 13.938], [2.403, 4.066, 19.108], [0.041, 9.221, 15.038]]}, "run_times": ["melt and quench of 2 cells with the learned potential PET-MAD, 64 runs (166 atoms): 2,007 to 5,670 s each on 4 vCPUs (AMD EPYC, Intel Xeon).", "r²SCAN relaxation, 128 runs (166 atoms): 115 to 1,144 s each on 16 vCPUs (AMD EPYC, Intel Xeon).", "HSE06 single point, 4 runs (166 atoms): 723 to 1,045 s each on 16 vCPUs (AMD EPYC, Intel Xeon)."]}